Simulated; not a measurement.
{"fragment": "CH3N(CH3)CH2CHNCH2", "formula": "C5H11N2", "face": "NiAl(100)", "about": "Part of a network of reactions for the thermal atomic layer deposition of NiAl on itself. The slab was cut from the crystal at rev-vdW-DF2's lattice (a = 2.881 Å), and is 8.6 Å thick, with its lowest 57% of atoms held and Al outermost. In rev-vdW-DF2 its surface energy is 26% above that of the lowest face that was tried, (110), at chemical potentials midway between those of the film's equilibria with its two neighbouring solids. In rev-vdW-DF2's tests of this slab with Cl, CO and an adatom, a finer k-mesh than the energies' moved an energy of adsorption by up to 0.02 eV (1.4%), a wider cell (where the site was the same) by 0.007 eV (0.4%), and more held layers by 0.03 eV (1.9%), where the percentages are of those energies' mean size.", "method": "Plane-wave PAW DFT. rev-vdW-DF2 made the structures and vibrations, from starts that learned potentials proposed, and r²SCAN+rVV10, optB88-vdW and RPBE are single points on those structures. optB88-vdW is close kin to rev-vdW-DF2, so their agreement shows little, and RPBE has no dispersion, so it binds large fragments too weakly. A star marks what is adsorbed. Each fragment is alone in its cell on a clean face, where a film that grows is crowded and rough. Energies are electronic, with no zero-point energy unless they say so. The slab is Al48Ni36, with its lowest 48 atoms held, in a cell of 1.00 nm² by 25 Å, with a dipole correction. Its k-mesh is 2×2 shifted for structures and 3×3 shifted for energies, which are extrapolated from a Gaussian smearing of 0.2 eV. Each energy had a search for lower electronic states. rev-vdW-DF2's also tested for a magnet, and the other methods have spin only where it found one. Free molecules and solids were relaxed in rev-vdW-DF2 too, in cells and meshes of their own, and each method has one cutoff for them and the slab. Atoms count as bonded within 1.22 times the sum of their covalent radii plus 0.1 Å, and hollows of different stacking aren't told apart. Wavenumbers are with the slab held still, so by the reduced mass the stretch of a bond to one of its atoms is too low, by up to about half where that atom is much the lighter.", "search": "The learned potential PET-MAD relaxed 112 starts, which were made by docking it at random sites. It then tried 96 changes to the lowest. Another learned potential relaxed 144 more starts. DFT relaxed 2 of the proposed structures.", "known_errors": ["Against 9 binding energies of H, O and small molecules on Ru, Rh and Ir, derived from measurements, the mean absolute error was 0.33 eV (29% of the mean size) in rev-vdW-DF2, 0.49 (43%) in r²SCAN+rVV10, 0.33 (29%) in optB88-vdW and 0.29 (25%) in RPBE. In rev-vdW-DF2, all of them were too strong. RPBE's error is mostly that of NH₃ and two alkanes, which it binds too weakly or not at all. In rev-vdW-DF2, 7 differences between them of over 0.2 eV (0.61 on average) were 25% off, and 100% had the right sign. So rev-vdW-DF2 missed our pass mark (0.2 eV and 25%, with differences under 50% off and 85% right in sign). Trends between faces are barely tested. No measured case had a halogen, a precursor or a large ligand, or was on Mo or a compound.", "A random 75 early fragments were searched again, about three times as hard and from another seed. In rev-vdW-DF2 that found a state over 0.1 eV lower (3% of a mean formation energy) in 6 of them, by at most 0.8 eV. The larger ones among them had had about 50 to 65 starts on PET-MAD, where later ones have 112."], "first_starts_that_became_something_else_on_PET-MAD": {"cyclo[CH2CHNCH2N(CH3)2]*": 1}, "formation_energy_eV": {"reaction": "5 CH4(g) + 2 NH3(g) → CH3N(CH3)CH2CHNCH2* + 7.5 H2(g)", "rev-vdW-DF2": 3.07, "r²SCAN+rVV10": 3.67, "optB88-vdW": 2.88, "RPBE": 5.62, "range": "2.74 eV, 72% of their mean size (0.79 eV without RPBE)", "signs": "agree"}, "in_rev-vdW-DF2": {"bonded": "C to 1 Al (×2); N to 1 Al (×2)", "bonds_to_the_slab_Å": {"C1–Al(s)": [2.08], "N4–Al(s)": [1.89], "C5–Al(s)": [2.1], "N10–Al(s)": [2.15]}, "own_bonds_Å": {"C1–N4": 1.46, "N4–C5": 1.46, "C5–C7": 1.53, "C7–N10": 1.5, "N10–C11": 1.48, "N10–C15": 1.49}, "bader_charge_e": -2.05, "bader_charges_e": {"C1": -0.28, "N4": -1.3, "C5": -0.23, "C7": 0.27, "N10": -1.12, "C11": 0.28, "C15": 0.27}, "work_function_eV": {"clean": 4.22, "with_it": 3.31}, "largest_move_of_a_slab_atom_Å": 0.22, "poses_and_their_eV_above_it_on_the_structures_mesh": [["C to 1 Al (×2); N to 1 Al (×2)", 0.0], ["C to 1 Al (×2); N to 1 Al (×2)", 0.21]], "structure_Å": "C1 0.00 0.00 1.98; H2 0.61 0.72 2.56; H3 -0.10 -0.91 2.60; N4 -1.30 0.57 1.68; C5 -2.49 -0.21 1.98; H6 -2.25 -1.00 2.71; C7 -3.55 0.74 2.56; H8 -3.35 1.75 2.18; H9 -3.46 0.79 3.67; N10 -4.99 0.44 2.25; C11 -5.34 -0.88 2.85; H12 -6.40 -1.10 2.66; H13 -4.72 -1.67 2.40; H14 -5.16 -0.84 3.94; C15 -5.82 1.47 2.93; H16 -5.58 2.46 2.54; H17 -6.89 1.26 2.74; H18 -5.64 1.45 4.02; Al(s) 0.94 -0.28 0.14; Al(s) -1.40 1.42 -0.01; Al(s) -2.90 -1.02 0.08; Al(s) -5.33 0.54 0.13"}, "run_times": ["a search for a fragment's poses with the learned potential PET-MAD (102 atoms): 644 s on 16 vCPUs (Intel Xeon).", "relaxations with a learned potential, and not DFT (102 atoms): 28 s on one shared H100.", "rev-vdW-DF2 relaxation of a slab, 3 runs (84 to 102 atoms): 53 to 83 s each on 16 vCPUs (AMD EPYC, Intel Xeon).", "rev-vdW-DF2 single point on a slab, with a search for lower electronic states, 3 runs (84 to 102 atoms): 25 to 524 s each on 16 vCPUs (AMD EPYC, Intel Xeon).", "r²SCAN+rVV10 single point on a slab, with a search for lower electronic states, 2 runs (84 to 102 atoms): 197 to 214 s each on 16 vCPUs (Intel Xeon).", "optB88-vdW single point on a slab, with a search for lower electronic states, 2 runs (84 to 102 atoms): 37 to 42 s each on 16 vCPUs (AMD EPYC).", "RPBE single point on a slab, with a search for lower electronic states, 2 runs (84 to 102 atoms): 46 to 58 s each on 16 vCPUs (AMD EPYC, Intel Xeon).", "rev-vdW-DF2 force constants of an adsorbate by finite differences in the DFT code, 3 runs (102 atoms): 485 to 1,618 s each on 16 vCPUs (Intel Xeon)."]}